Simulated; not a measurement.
{"formula": "Li2CoSiO4", "space_group": "Pna2_1", "property": "piezoelectric response", "method": {"name": "r²SCAN+U (U = 2.3 eV on Co), from the Berry phases and stresses of strained cells, the Born charges and the vibrations at Γ, at 0 K, with those charges from Berry phases, and with the electronic permittivity in HSE06, in its magnetic order and averaged over that order's domains", "program": "dft", "known_error": "In our tests of r²SCAN on three crystals like wurtzite, d₃₃ was 2 to 20% from the measured one, and a soft crystal's coefficients, or those whose electrons' and atoms' parts largely cancel, can be much further off; none of those tests was on a magnet."}, "notes": ["Perturbation theory here doesn't take r²SCAN with spin, so the electronic permittivity, on which k² and g rest in part, is HSE06's. In our tests HSE06's electronic permittivity was 5% below the measured one in MnO, and 7 to 25% below PBEsol+U's in four oxides.", "The coefficients are the independent ones of one structural domain, in Voigt's notation, with x along a and y in the plane of a and b. e is for a held strain, and d for a free crystal. Both change sign in the inverted crystal.", "The remaining notes are on the crystal's structure and ground state.", "In our tests on oxides, the gap in r²SCAN with a U missed measured ones by 0.5 eV on average, and was about as often too wide as too narrow.", "r²SCAN+U can choose the wrong magnetic order, or give one to a crystal that really has none."], "values": {"largest_longitudinal_e_C_per_m2": 0.9, "largest_longitudinal_d_pC_per_N": 8.2, "largest_shear_d_pC_per_N": 10.6, "size_of_hydrostatic_d_pC_per_N": 0.9, "largest_longitudinal_g_mV_m_per_N": 118, "largest_thickness_coupling_k2_percent": 7.7, "largest_shear_thickness_coupling_k2_percent": 9.1, "largest_clamped_film_e31f_C_per_m2": 0.72, "largest_harvesting_figure_GPa": 8.1, "e_C_per_m2": {"e15": 0.26, "e24": 0.26, "e31": 0.39, "e32": 0.35, "e33": -0.9}, "d_pC_per_N": {"d15": 6.2, "d24": 5.2, "d31": 3.2, "d32": 4.1, "d33": -8.2}, "elastic_constants_GPa": {"C11": 178, "C12": 76.4, "C13": 60.7, "C22": 144, "C23": 59.2, "C33": 162, "C44": 50.5, "C55": 42.0, "C66": 47.8}}, "structure": {"cell": {"a": 10.677, "b": 6.233, "c": 4.934}, "sites": [["Li", "4a", 0.0784, 0.243, 0], ["Li", "4a", 0.1621, 1.0006, 0.4997], ["Co", "4a", 0.1648, 0.4937, 0.4971], ["Si", "4a", 0.0861, 0.7502, 0.9927], ["O", "4a", 0.0588, 0.2469, 0.601], ["O", "4a", 0.0889, 0.7503, 0.6612], ["O", "4a", 0.1584, 0.5318, 0.0952], ["O", "4a", 0.1576, 0.9656, 0.1036]], "relaxed_in": "r²SCAN+U (U = 2.3 eV on Co)", "starting_structure": "a calculated one from the Materials Project"}, "ground_state": {"method": "r²SCAN+U", "program": "dft", "energy_above_hull_meV_per_atom": 0, "magnetic_order": "antiferromagnetic"}, "notes_on_the_results": {"notes": ["The longitudinal e is largest in size along c, at −0.90 C/m². Of that, +0.40 comes from the electrons with the atoms held, and −1.30 from the atoms' shifts.", "A plate's most nearly longitudinal thickness vibration has a coupling k² of up to 7.7%, with the plate's normal along c. Along it, the static permittivity with the cell held is 6.7, and the stiffness against stretching is 162 GPa. A shear thickness vibration's k² is up to 9.1%, with the normal along (x, y, z) = (0.00, 0.57, 0.82). Its motion is along (x, y, z) = (0.00, 0.85, −0.52), with an e of 0.52 C/m² in size and a stiffness at zero field of 47.4 GPa. The static permittivity along that normal is 6.4.", "In a film that its substrate holds in the plane, the transverse coefficient e₃₁,f, which is the charge on its faces for a stretch in the plane, is up to 0.72 C/m² in size, with the film's normal along c. With that normal, e₃₁,f is +0.72 C/m² for a stretch along (x, y, z) = (1.00, 0.00, 0.00), against +0.68 for one across that. Of the +0.72, −0.35 comes from the electrons with the atoms held, and +1.07 from the atoms' shifts. The harvesting figure e₃₁,f²/ε is up to 8.1 GPa, with the normal along c, where the film's relative permittivity is 7.3.", "In size, the largest longitudinal d is 8.2 pC/N, along c. The largest voltage coefficient g of a plate with electrodes on its faces, which is d over the free crystal's permittivity, both along its normal, is 118 mV m/N, along c. The largest shear coefficient of any cut is 10.6 pC/N in size, with the field along (x, y, z) = (0.00, 0.53, 0.85), and the shear in a plane that contains the field. The hydrostatic coefficient, which is the polarisation that an equal pressure on all sides gives, is 0.9 pC/N in size. For a field along the polar axis, in whichever sense gives the larger result, the least of the three principal strain coefficients is −4.1 pC/N.", "For comparison, the crystal was relaxed again and calculated wholly in PBEsol, with a U of 3.32 eV on Co. Its volume there is 0.1% smaller. Its gap on the k-mesh is then 3.33 eV. That gives a largest longitudinal e of 0.92 C/m² and d of 9.1 pC/N. That relaxation, and any run in PBEsol with phonons or Berry phases, count in this record's times, but not in its values."]}, "run_times": {"this_property": ["r²SCAN+U finite-difference Γ-point phonons with their ground state (64 atoms, 16 k-points, spin-polarised): 31 min on one H100 GPU.", "r²SCAN+U single point with Berry-phase polarisation, 77 runs (64 atoms, 36 k-points, spin-polarised): 3.0 to 15 min each on 16 vCPUs, summing to 10 h.", "r²SCAN+U single point with Berry-phase polarisation, 29 runs (64 atoms, 36 k-points, spin-polarised): 40 to 44 s each on one H100 GPU, summing to 20 min.", "HSE06 single point (64 atoms, 4 k-points, spin-polarised): 11 min on 16 vCPUs (AMD EPYC).", "HSE06 DFPT permittivity and Born charges with their ground state (64 atoms, 4 k-points, spin-polarised): 45 min on 32 vCPUs (AMD EPYC).", "PBEsol+U single point, 2 runs (64 atoms, spin-polarised): 36 s (16 k-points) and 2.8 min (60 k-points) on 4 vCPUs (Intel Xeon 6975P-C).", "PBEsol+U single point (64 atoms, 16 k-points, spin-polarised): 32 s on 16 vCPUs (AMD EPYC).", "PBEsol+U search for the lowest filling of the orbitals (64 atoms, 4 k-points, spin-polarised, light settings): 3.5 min on 4 vCPUs (Intel Xeon Platinum 8259CL).", "PBEsol+U relaxation (64 atoms, 16 k-points, spin-polarised, 5 steps): 5 s on one H100 GPU.", "PBEsol+U single point with band energies (64 atoms, 60 k-points, bands at 68 k-points, spin-polarised): 2.8 min on 16 vCPUs (Intel Xeon).", "PBEsol+U single point with band energies (64 atoms, 60 k-points, bands at 22 k-points, spin-polarised): 4.5 min on 4 vCPUs (Intel Xeon 6975P-C).", "PBEsol+U DFPT Γ-point phonons, permittivity and Born charges with their ground state (64 atoms, 16 k-points, spin-polarised): 7.9 h on 16 vCPUs (AMD EPYC).", "PBEsol+U single point with Berry-phase polarisation, 6 runs (64 atoms, 36 k-points, spin-polarised): 32 to 42 s each on one H100 GPU, summing to 3.8 min.", "PBEsol+U single point with Berry-phase polarisation, 3 runs (64 atoms, 36 k-points, spin-polarised): 2.9 to 6.5 min each on 16 vCPUs, summing to 14 min.", "Together these used 326 vCPU-hours and 55 min of an H100."]}}